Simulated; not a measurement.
{"formula": "La3Nb2N6", "space_group": "I4/mmm", "property": "phonon-limited electrical resistivity", "method": {"name": "An attempt at harmonic phonons and their coupling to the electrons by linear response in r²SCAN, without spin–orbit coupling, and then at the Boltzmann equation, whose result our own script scales to the converged plasma energy", "program": "dft"}, "notes": ["The DFT code relaxed the crystal again in r²SCAN, where its volume is the same. Linear response gave its harmonic phonons and their coupling to the electrons, on a mesh that stands for a supercell 12 Å wide. The electrons' smearing of 0.4 eV, with which the phonons were calculated, can hide a weak charge-density wave. For the sums over the Fermi surface, the phonons and their coupling were interpolated onto a much denser mesh."], "caution": "Some of these results are doubtful; see the notes after them.", "values": {"resistivity_300K_microohm_cm": null}, "structure": {"cell": {"a": 4.077, "c": 20.146}, "sites": [["La", "2a", 0, 0, 0], ["La", "4e", 0, 0, 0.1798], ["Nb", "4e", 0, 0, 0.3982], ["N", "4e", 0, 0, 0.3019], ["N", "8g", 0, 0.5, 0.0853]], "relaxed_in": "r²SCAN", "starting_structure": "a measured one from the Crystallography Open Database"}, "ground_state": {"method": "r²SCAN", "program": "dft", "energy_above_hull_meV_per_atom": 0, "magnetic_order": "none"}, "notes_on_the_results": {"notes": ["No value is given. Its Fermi surface has features that are too fine for the mesh. There were 2 runs, in which the phonons' mesh, the k-points and the Fermi surface's mesh stood for supercells of the following widths. At 12, 37 and 98 Å, the Fermi surface wasn't well resolved, and λ was 0.39. At 12, 37 and 147 Å, the same happened. No larger mesh was tried, by our limits on a calculation's memory and time.", "The run's numbers follow all the same. They may be far off.", "By the Boltzmann equation, phonons give a perfect crystal 55.9 μΩ cm at 300 K, as the inverse of its mean conductivity. It is 37.6 in the plane of a and b, and 2228 along c.", "Carriers, in r²SCAN: a plasma energy of 2.83 eV, 0.15 states per eV per atom at the Fermi level, and a root mean square speed of 0.56 × 10⁶ m/s. The plasma energy is a root mean square over directions. It is 3.46 in the plane of a and b, and 0.416 along c. The density of states is averaged over much less than 0.1 eV, and a mean over that range differs from it.", "Scattering: λ = 0.39, and λ_tr = 0.38 with each collision counted by how much it turns the current. Half of λ_tr comes from phonons under 32.8 meV. The lifetime, by Drude's formula, is 10.9 fs.", "In μΩ cm, the resistivity is 1207 λ_tr over the square of the plasma energy in eV, times 0.84 for how fully 300 K excites the phonons, and times 1.16 for the rest: the current favours the states that scatter least, and the bands change within kT of the Fermi level. With only the temperature and the phonons' excitation changed, as in Ziman's formula, it rises by 0.434% per K at 300 K, and falls to 5.81 μΩ cm at 77 K, where that formula errs high. Half of the resistivity at 77 K comes from phonons under 12.9 meV.", "The mean free path, weighted by the current, is 7.02 nm. A square wire 8 nm wide along a, the best of three directions at right angles, would have 52.7 μΩ cm, if its walls scatter every electron diffusely. Wires in other directions may differ: in our two tests on cubic metals, they gave up to 7% more in NiAl, and about twice as much in ReO₃.", "By Drude's formula, the resistivity is scaled from the plasma energy on the Fermi surface's mesh to the converged one. The mean free path isn't scaled, and its change with the mesh isn't given. With an eighth of the points on the mesh for the Fermi surface, the resistivity comes out within 1%, and the wire's differs by under 1%. The density of states on the mesh for the Fermi surface is 16% below the converged one, so λ is probably about as much too low. The figure that is given for the states at the Fermi level is the converged one, and not the mesh's. These numbers are from the run at 12, 37 and 147 Å. The phonons were calculated directly at none of the wavevectors that would double the primitive cell, so an instability there could be missed."], "on_the_method": {"known_error": "In our tests it gave 0.35 to 1.6 times the measured resistivities of 37 compounds, and typically 0.85 times. Those runs had passed the checks that this one failed."}}, "run_times": {"this_property": ["r²SCAN single point, 2 runs (11 atoms): 12 s (64 k-points) and 24 s (576 k-points) on 4 vCPUs (Intel Xeon).", "r²SCAN relaxation, 2 runs (11 atoms): 5 s (243 k-points, 6 steps) and 9 s (576 k-points, 5 steps) on 16 vCPUs (AMD EPYC).", "r²SCAN DFPT electron–phonon coupling with its ground state, Boltzmann resistivity and Eliashberg equations, 2 runs (11 atoms, 243 k-points, 9-point q-mesh): 27 min (4,608-point fine k- and q-mesh) and 28 min (15,552-point fine k- and q-mesh) on 60 vCPUs (Intel Xeon).", "Together these used 55 vCPU-hours."]}}